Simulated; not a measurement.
{"formula": "Dy2Fe12P7", "space_group": "Pm", "property": "Bader charges", "method": {"name": "r²SCAN, with Bader's analysis of the density", "program": "our DFT code", "known_error": "In our tests on ten compounds of lanthanides with 4f in the core, our DFT code's charge on the lanthanide was 0.03 to 0.08 e higher than VASP's, and no other element's differed by more."}, "notes": ["Sites are numbered by element in the order of the structure's list, and are given only where an element's atoms differ by 0.05 e or more.", "A Bader charge is not an oxidation state: in a salt it's usually smaller, and in an alloy it also counts how the atoms share the space.", "Our own script averages the atoms' charges, and gives any maximum of the density on a bond between two like atoms of a non-metal or metalloid to those atoms.", "Electrons between the atoms, as in an electride, count as an atom's unless the density has a maximum there.", "The remaining notes are on the crystal's structure and ground state.", "Dy is calculated as trivalent, with its 4f electrons held in the core, so their moment and levels are left out. Its PAW file is pslibrary's, regenerated with an added f projector that was set by agreement with VASP.", "r²SCAN puts the magnetic metals Cr, Fe and Co too low in energy beside many of their compounds, so one that has been made can seem unstable, most of all where that element is among its competing phases.", "r²SCAN can give a metal moments that are too large, or that the real one lacks, and can choose the wrong order."], "caution": "The crystal's structure or ground state is in some doubt; see the notes after the results.", "structure": {"cell": {"a": 9.249, "b": 3.56, "c": 9.404, "beta": 119.4}, "sites": [["Dy", "1a", 0, 0, 0], ["Dy", "1b", 0.3293, 0.5, 0.6616], ["Fe", "1a", 0.0895, 0, 0.7091], ["Fe", "1a", 0.2842, 0, 0.3764], ["Fe", "1a", 0.3984, 0, 0.1699], ["Fe", "1a", 0.6078, 0, 0.8974], ["Fe", "1a", 0.7854, 0, 0.6094], ["Fe", "1a", 0.823, 0, 0.217], ["Fe", "1b", 0.0515, 0.5, 0.2848], ["Fe", "1b", 0.2321, 0.5, 0.9422], ["Fe", "1b", 0.5334, 0.5, 0.424], ["Fe", "1b", 0.5773, 0.5, 0.1314], ["Fe", "1b", 0.7071, 0.5, 0.764], ["Fe", "1b", 0.8881, 0.5, 0.472], ["P", "1a", 0.075, 0, 0.4559], ["P", "1a", 0.3725, 0, 0.9196], ["P", "1a", 0.539, 0, 0.617], ["P", "1a", 0.6678, 0, 0.3397], ["P", "1b", 0.2606, 0.5, 0.2022], ["P", "1b", 0.7817, 0.5, 0.0412], ["P", "1b", 0.9541, 0.5, 0.752]], "relaxed_in": "r²SCAN", "starting_structure": "a calculated one from the Materials Project"}, "values": {"mean_charges_e": {"Dy": 1.57, "Fe": 0.4, "P": -1.13}, "charges_of_unlike_sites_e": {"Fe1": 0.35, "Fe2": 0.35, "Fe3": 0.24, "Fe4": 0.3, "Fe5": 0.33, "Fe6": 0.35, "Fe7": 0.31, "Fe8": 0.26, "Fe9": 0.64, "Fe10": 0.67, "Fe11": 0.32, "Fe12": 0.67, "P1": -1.2, "P2": -1.08, "P3": -1.18, "P4": -0.96, "P5": -1.13, "P6": -1.19, "P7": -1.18}, "mean_basin_volumes_Å3": {"Dy": 14.5, "Fe": 10.8, "P": 16.0}}, "ground_state": {"method": "r²SCAN", "program": "our DFT code", "energy_above_hull_meV_per_atom": 29, "magnetic_order_without_4f_moments": "ferrimagnetic", "kind_of_order_is_decided_in_this_method": false}, "notes_on_the_results": {"notes": ["The remaining notes are on the crystal's structure and ground state.", "The crystal's relaxation began in space group P-6 with 21 atoms in the primitive cell, and didn't keep that symmetry.", "A non-collinear magnetic order, of which none was calculated, is likely to be lower."]}, "run_times": {"this_property": ["Our DFT code, r²SCAN single point with Bader charges (21 atoms, 504 k-points, spin-polarised): 6.1 min on 16 vCPUs (AMD EPYC)."]}}